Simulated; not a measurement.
{"formula": "K2CrHf2S6", "space_group": "C2/m", "property": "effective masses", "method": {"name": "r²SCAN without spin–orbit coupling or phonons, as the bare bands' conductivity masses, averaged over each edge's carriers at 300 K", "program": "The DFT code and BoltzTraP2 26.3.1", "known_error": "We have no test on magnets or on bands as narrow as its holes', whose masses depend strongly on the functional, and whose real carriers often hop as small polarons."}, "notes": ["A carrier's mass is the harmonic mean over directions.", "The distance to the next band is the least at one k-point, among the states within 0.1 eV of the edge.", "The moments are held in their order, which a real crystal may have lost at 300 K. Another order, even of nearly the same energy, can halve or double a heavy mass.", "Values are capped at 50 mₑ. A heavier mass is only rough, and the interpolation's noise can make it far too light.", "The remaining notes are on the crystal's structure and ground state.", "r²SCAN can choose the wrong magnetic order, or give one to a crystal that really has none."], "caution": "Some of these results are doubtful; see the notes after them.", "values": {"electron_mass_mₑ": 2.0, "electron_masses_by_direction_mₑ": {"at 3° from a": 1.3, "along b": 1.5, "at 3° from the normal to the ab plane": 13}, "electron_density_of_states_mass_mₑ": 4.9, "effective_density_of_conduction_states_at_300_K_per_cm3": 2.7e+20, "distance_to_the_next_conduction_band_of_its_spin_eV": 0.07, "hole_mass_mₑ": 5.5, "hole_masses_by_direction_mₑ": {"along b": 3.1, "along a": 4.6, "normal to the ab plane": "over 50"}, "hole_density_of_states_mass_mₑ": 6.4, "effective_density_of_valence_states_at_300_K_per_cm3": 4e+20, "distance_to_the_next_valence_band_of_its_spin_eV": 1.12}, "structure": {"cell": {"a": 6.371, "b": 11.167, "c": 7.765, "beta": 105.42}, "sites": [["K", "4g", 0, 0.1614, 0], ["Cr", "2c", 0, 0, 0.5], ["Hf", "4h", 0, 0.33, 0.5], ["S", "4i", 0.2673, 0, 0.3194], ["S", "8j", 0.2369, 0.1699, 0.6929]], "relaxed_in": "r²SCAN", "starting_structure": "a calculated one from the Alexandria database"}, "ground_state": {"method": "r²SCAN", "program": "dft", "energy_above_hull_meV_per_atom": 0, "magnetic_order": "antiferromagnetic"}, "notes_on_the_results": {"notes": ["Holes: 3.07 mₑ along b, 4.56 along a and 320 normal to the ab plane, with a harmonic mean of 5.48. Their density-of-states mass, with all bands and valleys, is 6.39 mₑ. At the edge's own wavevector, the next band of its spin lies 1.35 eV lower. Among the states within 0.1 eV of the edge, that vertical distance falls to about 1.12 eV.", "The gap of these bands, 0.46 eV, is well under HSE06's, 1.49, but HSE06 can overstate the gaps of such compounds, so either may be the nearer.", "The real crystal may be a metal, without these band edges.", "The magnetic cell is twice as large as the crystal's primitive cell. That folds the bands, so the next band can be the same one, brought from another wavevector.", "The remaining notes are on the crystal's structure and ground state.", "Without a U, the gap in r²SCAN of a compound with moments on an open d shell can be several times too narrow."]}, "run_times": {"this_property": ["r²SCAN single point with band energies, 5 runs (22 atoms, 80 k-points, spin-polarised): from 91 s (bands at 37 k-points) to 2.5 min (bands at 256 k-points) on 16 vCPUs (Intel Xeon), summing to 11 min.", "BoltzTraP2, band interpolation and Boltzmann transport (22 atoms, 14 bands, 524 irreducible k-points): 5 s on 4 vCPUs (Intel Xeon).", "Together these used 2.9 vCPU-hours."]}}